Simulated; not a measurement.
{"formula": "Be3Mn4Si3O12S", "space_group": "P-43n", "property": "band gap", "method": {"name": "HSE06, without phonons or spin–orbit coupling", "program": "dft"}, "notes": ["Excitations within a partly filled d shell can absorb light far below this gap.", "The remaining notes are on the crystal's structure and ground state.", "r²SCAN+U can choose the wrong magnetic order, or give one to a crystal that really has none."], "values": {"band_gap_eV": 4.74, "gap_type": "indirect, but nearly direct", "valence_top_at": "M", "conduction_bottom_at": "Γ", "least_direct_gap_eV": 4.77, "least_direct_gap_at": "Γ", "sizes_of_the_largest_moments_within_atomic_spheres_μB": {"Mn": 4.12}}, "structure": {"cell": {"a": 8.296}, "sites": [["Be", "6c", 0.25, 0.5, 0], ["Mn", "8e", 0.171, 0.171, 0.171], ["Si", "6d", 0.25, 0, 0.5], ["O", "24i", 0.0828, 0.3589, 0.6414], ["S", "2a", 0, 0, 0]], "relaxed_in": "r²SCAN+U (U = 1.7 eV on Mn)", "starting_structure": "a calculated one from the Materials Project"}, "ground_state": {"method": "r²SCAN+U", "program": "dft", "energy_above_hull_meV_per_atom": 0, "band_gap_eV": 3.88, "magnetic_order": "antiferromagnetic"}, "notes_on_the_results": {"on_the_method": {"known_error": "We have no test on such salts of divalent manganese, and in our tests on ten ionic halides without moments, to which it gave 4 to 6 eV, HSE06 was 1.1 to 2.6 eV narrower than the measured band gap."}}, "run_times": {"this_property": ["HSE06 single point with band energies (46 atoms, 3×3×3 k-mesh, bands at 5 k-points, spin-polarised): 1.8 min on 32 vCPUs (AMD EPYC)."]}}